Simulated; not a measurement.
{"formula": "La12Fe3In2", "space_group": "I4/mmm", "property": "Bader charges", "method": {"name": "r²SCAN, with Bader's analysis of the density", "program": "our DFT code", "known_error": "In our tests on over 100 crystals, our DFT code's and VASP's mean charges of an element differed by 0.01 e in the median, and by about 0.3 e at most, in perchlorates, where our DFT code's match a calculation with all the electrons."}, "notes": ["Sites are numbered by element in the order of the structure's list, and are given only where an element's atoms differ by 0.05 e or more.", "A Bader charge is not an oxidation state: in a salt it's usually smaller, and in an alloy it also counts how the atoms share the space.", "Our own script averages the atoms' charges, and gives any maximum of the density on a bond between two like atoms of a non-metal or metalloid to those atoms.", "Electrons between the atoms, as in an electride, count as an atom's unless the density has a maximum there.", "The remaining notes are on the crystal's structure and ground state.", "r²SCAN puts the magnetic metals Cr, Fe and Co too low in energy beside many of their compounds, so one that has been made can seem unstable, most of all where that element is among its competing phases.", "r²SCAN can give a metal moments that are too large, or that the real one lacks, and can choose the wrong order."], "structure": {"cell": {"a": 10.14, "c": 10.599}, "sites": [["La", "8h", 0.3086, 0.3086, 0], ["La", "16n", 0, 0.2428, 0.1944], ["Fe", "2a", 0, 0, 0], ["Fe", "4e", 0, 0, 0.3853], ["In", "4c", 0, 0.5, 0]], "relaxed_in": "r²SCAN", "starting_structure": "a guess, made by putting other elements into another crystal's structure, and relaxing or resizing it with learned potentials"}, "values": {"mean_charges_e": {"La": 0.68, "Fe": -1.47, "In": -1.86}, "charges_of_unlike_sites_e": {"La1": 0.78, "La2": 0.62, "Fe1": -1.65, "Fe2": -1.37}, "mean_basin_volumes_Å3": {"La": 31.1, "Fe": 27.3, "In": 45.2}}, "ground_state": {"method": "r²SCAN", "program": "our DFT code", "energy_above_hull_meV_per_atom": 101, "magnetic_order": "antiferromagnetic"}, "run_times": {"this_property": ["Our DFT code, r²SCAN single point with Bader charges (34 atoms, 5×5×5 k-mesh, spin-polarised): 1.9 min on 16 vCPUs (AMD EPYC)."]}}